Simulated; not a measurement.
{"formula": "Mg3IrIn3", "space_group": "P6_3/mmc", "property": "phonon-limited electrical resistivity", "method": {"name": "An attempt at harmonic phonons and their coupling to the electrons by linear response in PBEsol, with spin–orbit coupling", "program": "dft", "known_error": "In our tests on 16 heavy metals it gave 0.6 to 1.3 times the measured resistivities, and typically 0.85 times."}, "notes": ["The second relaxation has no spin–orbit coupling.", "It's in PBEsol since we don't run r²SCAN's linear response with spin–orbit coupling."], "structure": {"cell": {"a": 8.668, "c": 4.454}, "sites": [["Mg", "6h", 0.5571, 0.1142, 0.25], ["Ir", "2c", "1/3", "2/3", 0.25], ["In", "6h", 0.1489, 0.2978, 0.25]], "relaxed_in": "r²SCAN", "starting_structure": "a calculated one from the Alexandria database"}, "values": {"resistivity_300K_microohm_cm": null}, "ground_state": {"method": "r²SCAN", "program": "dft", "energy_above_hull_meV_per_atom": 20, "magnetic_order": "none"}, "notes_on_the_results": {"notes": ["No value is given. Its phonons are real at the calculated wavevectors but come out imaginary between them, as they do in a crystal that is nearly unstable, or on a mesh that is too coarse. One such is 3.0i meV, which may be a real instability or the interpolation's fault. There were 2 runs, in which the phonons' mesh, the k-points and the Fermi surface's mesh stood for supercells of the following widths. At 13, 27 and 80 Å, a calculated phonon was imaginary, at 0.7i meV. At 17, 34 and 103 Å, some phonons came out imaginary between the calculated wavevectors. No larger mesh was tried, by our limits on a calculation's memory and time. For the linear response, the crystal was first relaxed again in PBEsol, where its volume is 2.0% smaller."]}, "run_times": {"this_property": ["PBEsol single point, 2 runs (14 atoms): 10 s (45 k-points) and 25 s (396 k-points) on 4 vCPUs (Intel Xeon).", "PBEsol relaxation (14 atoms, 225 k-points, 6 steps): 11 s on 16 vCPUs (Intel Xeon).", "PBEsol+SOC DFPT electron–phonon coupling with its ground state, Boltzmann resistivity and Eliashberg equations, completed despite an imaginary phonon, 2 runs (14 atoms): 52 min (96 k-points, 12-point q-mesh, 2,592-point fine k- and q-mesh) and 63 min (128 k-points, 16-point q-mesh, 3,456-point fine k- and q-mesh) on 60 vCPUs (Intel Xeon).", "Together these used 115 vCPU-hours."]}}